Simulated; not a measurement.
{"formula": "AlF3", "space_group": "P4/mbm", "property": "refractive index and optical absorption", "method": {"name": "r²SCAN by independent particles, moved to HSE06's gap, without excitons, local fields, phonons or spin–orbit coupling", "program": "dft", "known_error": "In our tests on 54 crystals with direct gaps over 1.2 eV, it missed the refractive index measured below the gap by 3% on average, while Abbe numbers were about a quarter too high, and absorption near the edge was often only half the measured."}, "notes": ["The onsets rest on HSE06's gap, which is too narrow in such halides, and leave out excitons, which lower a real edge and so take back part of that error. In our tests on five, that gap lay from 1.5 eV under the measured edge of absorption to 0.3 above it.", "The remaining notes are on the crystal's structure and ground state.", "The gap of a halide in r²SCAN is typically 25 to 35% too narrow, by our tests."], "structure": {"cell": {"a": 11.488, "c": 3.597}, "sites": [["Al", "2c", 0, 0.5, 0.5], ["Al", "8j", 0.0759, 0.208, 0.5], ["F", "2d", 0, 0.5, 0], ["F", "4h", 0.2845, 0.7845, 0.5], ["F", "8i", 0.0773, 0.2085, 0], ["F", "8j", 0.0002, 0.3446, 0.5], ["F", "8j", 0.0671, 0.8588, 0.5]], "relaxed_in": "r²SCAN", "starting_structure": "a calculated one from the Materials Project"}, "values": {"refractive_index_at_long_wavelengths": 1.34, "electronic_permittivity": 1.79, "refractive_index_at_589_nm": 1.34, "birefringence_at_long_wavelengths": 0.0, "birefringence_at_589_nm": 0.0, "abbe_number": 150, "onset_of_direct_absorption_at_1_per_μm_eV": 10.94, "onset_above_band_gap_eV": 0.83, "onset_of_direct_absorption_at_10_per_μm_eV": 11.26, "direct_absorption_at_589_nm_per_μm": 0, "efficiency_of_an_ideal_solar_cell_0.5_μm_thick_by_direct_absorption_percent": 0.0}, "measured": ["Measured on AlF3 (triclinic): refractive index 1.38 (at 589 nm).", "Measured on AlF3 (R-3c): refractive index 1.376."], "ground_state": {"method": "r²SCAN", "program": "dft", "energy_above_hull_meV_per_atom": 15, "magnetic_order": "none"}, "notes_on_the_results": {"notes": ["Every transition is moved up by 1.43 eV, which makes the least direct gap 10.46 eV, as in HSE06. The band gap in HSE06 is 10.10 eV, and without phonons nothing is absorbed between the two.", "The transition across r²SCAN's least direct gap, at Γ, is forbidden or nearly so: its Kane energy 2|p|²/m is under 0.01 eV. The first transition at that point whose mean Kane energy is 1 eV or more lies 0.49 eV higher.", "Direct absorption that is under 1 per μm, but can still matter in a thick piece, begins at the least direct gap of 10.46 eV.", "The remaining notes are on the crystal's structure and ground state.", "The crystal lies 15 meV per atom above another structure of this formula, a measured one (COD 1000467) in space group R-3c."]}, "run_times": {"this_property": ["HSE06 single point with band energies (40 atoms, 12 k-points, bands at 3 k-points): 32 s on 16 vCPUs (AMD EPYC).", "r²SCAN single point with independent-particle optics, 2 runs (40 atoms, 32 k-points): 59 s (1 k-point for the optics, 94 empty bands) and 14 min (137 empty bands) on 4 vCPUs (AMD EPYC).", "Together these used 67 vCPU-minutes."]}}